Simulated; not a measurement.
{"property": "core-level binding energies and their shifts (XPS)", "surface": "bare β-Si₃N₄(0001)", "species": "SiMe3Cl (chlorotrimethylsilane), after a reaction on the surface. It is split into C3H8Si (bonded to the surface's N and Si), H (bonded to the surface's N) and Cl (bonded to the surface's Si). Within the adsorbate 1 Si–Cl and 1 C–H bonds opened.", "structure_from": "r²SCAN+rVV10 in our DFT code relaxed it, after a search with a learned potential. That search was for the whole adsorbate and met this product on the way, so other products may lie lower, and the barrier to it wasn't calculated. In that functional it lies at -4.72 eV from the clean slab and the free adsorbate.", "series": ["Core levels of the products of the adsorption of trimethylsilyl compounds, Me3SiX, on bare β-Si₃N₄(0001), changing the group X", "Core levels of the products of the adsorption of the methylchlorosilanes on bare β-Si₃N₄(0001), changing the number of Cl", "Core levels of the products of the adsorption of SiMe3Cl on β-Si₃N₄(0001), changing how the surface is ended"], "slab": "The slab was cut from the bulk crystal, with five atomic planes. Its lowest layers are held at the bulk's places, and their cut bonds are capped with H. Its top was annealed with the learned potential PET-MAD-S 1.6, and r²SCAN+rVV10 then chose among several forms. Here its cell has 46 Si, 60 N, 27 H, 3 C and Cl in all, on 1.50 nm², which makes 0.67 of the added species per nm². This is the cleaved face, whose threefold Si and twofold N atoms have states in the gap. The crystal's own narrow channels run straight through the slab, to its held back. The clean face is metastable, as a rearranged form of a slab of 123 atoms lies about 1.5 eV lower in r²SCAN+rVV10.", "definition": "A binding energy is the energy that takes one electron out of that atom's core shell, with the other electrons relaxed and the nuclei held, as in the main line of an X-ray photoelectron spectrum (XPS). It counts from the clean face's vacuum level, with the substrate's own lines held where they are on the clean face, as spectra are aligned in practice. A measured spectrum counts from the sample's Fermi level, and so lies several eV lower, so it's the distances between the lines here, the substrate's included, that compare with one. A shift is this line less the other, so that a positive one is a higher binding energy. Its initial-state part is the change in the depth of the shell's Kohn–Sham level without a hole, and its final-state part is the rest, which is negative where the hole is better screened. Satellites, multiplets and vibrations are left out.", "method": "Plane-wave PAW DFT in VASP 6.6.1, in r²SCAN, HSE06 and PBEsol, all on that one structure, with a cutoff of 450 eV, real-space projectors, Gaussian smearing of 0.05 eV, the Γ point, and the Coulomb kernel cut off across the vacuum. The PAW files are Si_GW, N_GW, H, C and Cl_GW. Each energy is the difference of two self-consistent total energies, with and without the hole (ΔSCF). The hole is spherical and has no spin, and the rest of the core is frozen. The runs have no spin. The electron leaves the slab. Our own classical correction turns the thin slab, with a hole in every cell, into a thick solid with one hole. It treats the hole as a charge in a layered dielectric (after Komsa and Pasquarello, Phys. Rev. Lett. 110, 095505, 2013), whose permittivity is the slab's own answer to a field in r²SCAN. With a hole the bands' fillings are held, with few or no empty bands, so VASP's warnings of too few bands and of their order are expected. The energy is minimised until a step gains under 3 meV, or for at most 16 steps (twice, if those still gain over 30), in PBEsol from the ground state's orbitals, and then in each other functional from the last one's. That aims at the state which grows out of the ground state, though where the hole pulls an empty level down, electrons can drift into it. Charges are Bader's, from critic2, and count the hole's own. They're only a rough guide to a shift, since a hole makes its atom's basin swell, and the border between two atoms of one element moves easily. So a species' gain of Bader electrons overstates what the hole draws from the slab, most of all where its atom is bonded to the surface. A bond here is a distance within about 0.4 Å of the sum of two covalent radii. For H that is 0.3 Å, so a line's fragment may be named without an H that bridges to the surface.", "scale": "The calculation gives only differences, so each functional is made to match one measured line of each element, which no shift depends on: Si 2p3/2 at 107.1 eV in SiH4 gas (our estimate from the 107.3 eV that Ozaki et al., 2016 give for Si 2p, which we take for the doublet's centre); Cl 2p3/2 at 207.39 eV in HCl gas (as given by Beach, 1985); C 1s at 290.84 eV in CH4 gas (as given by Wang and Chong, 2025); N 1s at 405.52 eV in NH3 gas (as given by Jana and Herbert, 2023).", "known_errors": "Our lab check was on OH, water and small molecules on oxides, half of them on TiO₂. r²SCAN missed 14 measured shifts between two lines of one element in one sample by 0.30 eV on average, or 11% of their mean size (HSE06 by 0.31 eV and PBEsol by 0.29 eV), and by 1.1 at most, and had the right sign in 14 of the 14 of 0.2 eV or more. It missed 4 distances between lines of unlike elements by 0.34 eV on average, or 0.16% (HSE06 by 0.26 eV and PBEsol by 0.53 eV), and by 0.5 at most. That met our own marks. It had no case like this one, with such a species on this sort of substrate, so these values' errors may be larger. On the molecules by which we chose the PAW files, r²SCAN's shifts differed on average from those of all-electron PySCF, whose whole core relaxes, by 0.18 eV for Si (7%; 6 molecules; 0.11 eV in the final-state part alone), 0.09 eV for Cl (3%; 7 molecules; 0.03 eV in the final-state part alone), 0.05 eV for C (1%; 10 molecules; 0.03 eV in the final-state part alone) and 0.04 eV for N (1%; 8 molecules; 0.02 eV in the final-state part alone). In tests on a few insulators and semiconductors, a line moved by 0.03 eV on average and 0.16 at most with the holes twice as far apart, at the same coverage (21 holes, in PBEsol); by 0.03 eV on average and 0.10 at most with a thicker slab (9 holes, in PBEsol); by 0.01 eV on average and 0.08 at most with a finer k-mesh (15 holes, in PBEsol); by 0.03 eV on average and 0.13 at most with a cutoff of 600 eV and exact projectors (9 holes, in r²SCAN). Between our thin slabs of one compound, the distance of the substrate's own lines from each other varies by up to about 0.4 eV (0.7 in SrTiO₃). No shift of a surface species from a free molecule was checked against measurements, and such a one also has the error of the face's vacuum level. The lines are for this coverage, and include the field of the species in the other cells. In three PBEsol tests outside metals, a quarter of the coverage moved a line by 0.14 to 0.37 eV, or 14 to 27% of the species' change to the vacuum level. A line also depends on its structure: bonds 0.02 Å shorter moved one molecule's Hf 4f by 0.22 eV.", "substrate": {"about": "Its own lines are of a hole on one atom near the clean slab's middle, which is only 3 Å under its outermost atoms, moved by their initial-state shifts to the mean of that element's atoms there.", "binding_energy_eV": {"Si 2p3/2": {"r²SCAN": 106.81, "HSE06": 106.81, "PBEsol": 106.73}, "N 1s": {"r²SCAN": 402.64, "HSE06": 402.66, "PBEsol": 402.81}}, "standard_deviation_of_those_atoms'_levels_in_r²SCAN_eV": {"Si": 0.15, "N": 0.25}, "electronic_permittivity_in_the_slab's_middle_in_r²SCAN": 4.3, "change_of_the_vacuum_level_from_the_clean_face's_in_r²SCAN_eV": -0.43}, "lines": [{"line": "Si 2p3/2", "atom": "Si1", "which_is": "Si in C3H8Si, bonded to 3 C, and to N of the surface", "atoms_like_it_with_itself": 1, "bond_lengths_ang": {"C": [1.86, 1.87, 1.88], "surface N": [1.8]}, "height_over_the_clean_face's_outermost_heavy_atom_ang": 1.4, "binding_energy_eV": {"r²SCAN": 106.12, "HSE06": 106.13, "PBEsol": 106.13}, "shifts": [{"from": "the substrate's own line", "eV": {"r²SCAN": -0.69, "HSE06": -0.68, "PBEsol": -0.59}, "initial-state_part_in_r²SCAN_eV": -0.87, "final-state_part_in_r²SCAN_eV": 0.18}, {"from": "free SiMe3Cl's Si bonded to 3 C and Cl", "eV": {"r²SCAN": -0.79, "HSE06": -0.82, "PBEsol": -0.76}, "initial-state_part_in_r²SCAN_eV": 0.47, "final-state_part_in_r²SCAN_eV": -1.26}], "in_r²SCAN": {"bader_charge_without_and_with_the_hole_e": [2.84, 2.03], "species'_gain_of_bader_electrons_with_the_hole": 0.38, "correction_for_the_hole's_images_already_included_eV": 2.13}}, {"line": "Cl 2p3/2", "atom": "Cl2", "which_is": "Cl, bonded to Si of the surface", "atoms_like_it_with_itself": 1, "bond_lengths_ang": {"surface Si": [2.03]}, "height_over_the_clean_face's_outermost_heavy_atom_ang": 1.4, "binding_energy_eV": {"r²SCAN": 204.77, "HSE06": 204.74, "PBEsol": 204.82}, "shifts": [{"from": "free SiMe3Cl's Cl bonded to Si", "eV": {"r²SCAN": -0.55, "HSE06": -0.56, "PBEsol": -0.5}, "initial-state_part_in_r²SCAN_eV": 0.73, "final-state_part_in_r²SCAN_eV": -1.28}], "in_r²SCAN": {"bader_charge_without_and_with_the_hole_e": [-0.75, 0.01], "species'_gain_of_bader_electrons_with_the_hole": 0.21, "correction_for_the_hole's_images_already_included_eV": 2.06}}, {"line": "C 1s", "atom": "C3", "which_is": "C in C3H8Si, bonded to 2 H and Si, and to Si of the surface", "atoms_like_it_with_itself": 1, "bond_lengths_ang": {"H": [1.09, 1.1], "Si": [1.86], "surface Si": [1.86]}, "height_over_the_clean_face's_outermost_heavy_atom_ang": 1.4, "binding_energy_eV": {"r²SCAN": 288.82, "HSE06": 288.85, "PBEsol": 288.98}, "shifts": [{"from": "free SiMe3Cl's C bonded to 3 H and Si", "eV": {"r²SCAN": -1.33, "HSE06": -1.32, "PBEsol": -1.21}, "initial-state_part_in_r²SCAN_eV": 0.3, "final-state_part_in_r²SCAN_eV": -1.63}], "in_r²SCAN": {"bader_charge_without_and_with_the_hole_e": [-1.45, -1.72], "species'_gain_of_bader_electrons_with_the_hole": 0.25, "correction_for_the_hole's_images_already_included_eV": 2.1}}, {"line": "C 1s", "atom": "C4", "which_is": "C in C3H8Si, bonded to 3 H and Si", "atoms_like_it_with_itself": 2, "bond_lengths_ang": {"H": [1.09, 1.09, 1.09], "Si": [1.87]}, "height_over_the_clean_face's_outermost_heavy_atom_ang": 3.0, "binding_energy_eV": {"r²SCAN": 289.4, "HSE06": 289.41, "PBEsol": 289.48}, "shifts": [{"from": "free SiMe3Cl's C bonded to 3 H and Si", "eV": {"r²SCAN": -0.75, "HSE06": -0.76, "PBEsol": -0.72}, "initial-state_part_in_r²SCAN_eV": 0.36, "final-state_part_in_r²SCAN_eV": -1.11}], "in_r²SCAN": {"bader_charge_without_and_with_the_hole_e": [-0.7, -1.4], "species'_gain_of_bader_electrons_with_the_hole": 0.17, "range_of_the_like_atoms'_initial-state_shifts_from_this_one_eV": [0.0, 0.1], "correction_for_the_hole's_images_already_included_eV": 2.32}}, {"line": "Si 2p3/2", "atom": "Si5", "which_is": "surface Si bonded to 3 N, and to C of the species", "atoms_like_it_with_itself": 1, "bond_lengths_ang": {"N": [1.63, 1.8, 1.87], "species C": [1.86]}, "height_over_the_clean_face's_outermost_heavy_atom_ang": -0.1, "binding_energy_eV": {"r²SCAN": 106.09, "HSE06": 106.11, "PBEsol": 106.07}, "shifts": [{"from": "the substrate's own line", "eV": {"r²SCAN": -0.72, "HSE06": -0.7, "PBEsol": -0.66}, "initial-state_part_in_r²SCAN_eV": -0.71, "final-state_part_in_r²SCAN_eV": -0.01}], "in_r²SCAN": {"bader_charge_without_and_with_the_hole_e": [2.98, 2.66], "correction_for_the_hole's_images_already_included_eV": 1.92}}, {"line": "N 1s", "atom": "N6", "which_is": "surface N bonded to 2 Si, and to Si of the species", "atoms_like_it_with_itself": 1, "bond_lengths_ang": {"Si": [1.72, 1.76], "species Si": [1.8]}, "height_over_the_clean_face's_outermost_heavy_atom_ang": -0.1, "binding_energy_eV": {"r²SCAN": 402.97, "HSE06": 403.0, "PBEsol": 403.13}, "shifts": [{"from": "the substrate's own line", "eV": {"r²SCAN": 0.33, "HSE06": 0.34, "PBEsol": 0.31}, "initial-state_part_in_r²SCAN_eV": 0.3, "final-state_part_in_r²SCAN_eV": 0.03}], "in_r²SCAN": {"bader_charge_without_and_with_the_hole_e": [-2.3, -1.72], "correction_for_the_hole's_images_already_included_eV": 1.96}}, {"line": "N 1s", "atom": "N7", "which_is": "surface N bonded to H and 2 Si", "atoms_like_it_with_itself": 1, "bond_lengths_ang": {"H": [1.02], "Si": [1.67, 1.76]}, "height_over_the_clean_face's_outermost_heavy_atom_ang": -0.3, "binding_energy_eV": {"r²SCAN": 404.21, "HSE06": 404.27, "PBEsol": 404.24}, "shifts": [{"from": "the substrate's own line", "eV": {"r²SCAN": 1.58, "HSE06": 1.61, "PBEsol": 1.43}, "initial-state_part_in_r²SCAN_eV": 1.28, "final-state_part_in_r²SCAN_eV": 0.3}], "in_r²SCAN": {"bader_charge_without_and_with_the_hole_e": [-1.97, -1.56], "correction_for_the_hole's_images_already_included_eV": 1.88}}, {"line": "Si 2p3/2", "atom": "Si8", "which_is": "surface Si bonded to 3 N, and to Cl of the species", "atoms_like_it_with_itself": 1, "bond_lengths_ang": {"N": [1.72, 1.74, 1.78], "species Cl": [2.03]}, "height_over_the_clean_face's_outermost_heavy_atom_ang": -0.2, "binding_energy_eV": {"r²SCAN": 107.59, "HSE06": 107.62, "PBEsol": 107.47}, "shifts": [{"from": "the substrate's own line", "eV": {"r²SCAN": 0.78, "HSE06": 0.81, "PBEsol": 0.74}, "initial-state_part_in_r²SCAN_eV": 0.76, "final-state_part_in_r²SCAN_eV": 0.02}], "in_r²SCAN": {"bader_charge_without_and_with_the_hole_e": [3.04, 2.85], "correction_for_the_hole's_images_already_included_eV": 1.93}}], "agreement_of_the_functionals": {"shifts_whose_sign_they_agree_on": 9, "shifts_whose_sign_they_disagree_on": 0, "their_mean_span": "0.08 eV, or 9% of the shifts' mean size"}, "clean_face's_top_atoms'_binding_energies_in_r²SCAN_eV": ["N bonded to 3 Si, 0.0 Å deep: 404.16", "Si bonded to 3 N, 0.5 Å deep: 107.24", "N bonded to 2 Si, 0.2 Å deep: 401.74", "Si bonded to 4 N, 1.6 Å deep: 106.64", "N bonded to 3 Si, 1.7 Å deep: 402.12", "N bonded to 3 Si, 1.7 Å deep: 402.98"], "structure": {"about": "In Å, with z along the outward normal. The atoms with lines are numbered, and the rest of the species and the slab's nearest atoms follow.", "cell_ang": [[13.158, 0.0, 0.0], [-6.579, 11.395, 0.0], [0.0, 0.0, 21.0]], "atoms": ["Si1 0.00 0.00 0.00", "Cl2 -2.78 -2.19 0.02", "C3 -0.86 1.65 0.02", "C4 -0.42 -0.99 1.53", "Si5 -1.42 2.46 -1.56", "N6 -0.50 -0.73 -1.57", "N7 1.88 2.82 -1.70", "Si8 -1.57 -2.07 -1.60", "H -0.20 -2.05 1.44", "H 0.24 -0.59 2.31", "H -1.45 -0.89 1.87", "H -1.82 1.48 0.52", "H -0.32 2.36 0.65", "C 1.84 0.23 0.30", "H 2.49 0.56 -0.50", "H 1.91 0.92 1.15", "H 2.27 -0.72 0.63", "H 1.59 2.21 -0.94", "N -3.03 2.67 -1.66", "Si 0.99 4.21 -1.92", "N -2.49 -2.06 -3.07", "Si 2.36 1.88 -3.12", "Si -0.07 0.13 -3.05", "N -0.53 -3.51 -1.46", "N -0.74 1.72 -3.05", "N -0.61 4.13 -1.43", "N 3.65 -1.14 -1.67", "N 1.67 0.32 -3.02", "N 1.62 5.13 -3.16", "N 4.07 1.68 -3.13", "N 1.91 2.74 -4.57", "Si -1.39 -4.94 -1.90", "Si -3.90 2.76 -3.05", "N -4.84 -1.08 -1.71", "Si -1.58 -2.06 -4.56", "N -0.55 -0.66 -4.54", "Si -1.25 2.50 -4.54", "Si -4.24 -1.89 -3.05", "Si 2.69 -1.10 -3.05", "Si 1.11 -3.53 -1.92", "N 1.58 -2.44 -3.14"]}, "run_times": ["the ground state of a slab in VASP, in PBEsol and then r²SCAN and then HSE06, with its answer to a field (137 atoms): 1,290 s on 16 vCPUs (AMD EPYC).", "a core hole of a slab in VASP, in PBEsol and then r²SCAN and then HSE06, 8 runs (137 atoms): 715 to 1,106 s each on 16 vCPUs (AMD EPYC, Intel Xeon)."]}